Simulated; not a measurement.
{"formula": "Pd3Pt4In2", "space_group": "C2/m", "property": "relaxed structure and formation energy", "method": {"name": "r²SCAN", "program": "our DFT code", "known_error": "On alloys and other crystals with few anions or none in our tests, it missed measured formation enthalpies by 0.05 eV per atom and volumes by 1.5% on average. Its competing phases and elements may have used any of our builds. Put on one zero, their energies agreed within 0.13 meV per atom in nine of ten, but about one magnetic run in fifty ended in another state."}, "notes": ["A learned potential took the relaxation's first steps, and DFT finished it. No distortion of lower symmetry was looked for, except any that an order of spins or orbitals brings, so the crystal may be unstable against one.", "The values with spin–orbit coupling rest on a further run, with no atom moved. All the others leave it out. In our tests on six compounds, our DFT code and VASP differed by 0.01 eV per atom on average in the coupling's effect on the formation energy.", "The hull is built from a list of measured and predicted phases of these elements, in the same method. Most of those were relaxed by a learned potential and then loosely by DFT, which in a few left the potential's cell as it was.", "In our tests the cohesive energies of 22 transition metals missed by 0.4 eV per atom on average, and a compound carries its elements' errors in proportion.", "The states at the Fermi level are averaged over about 0.1 eV.", "A label such as Pd1 counts that element's sites, in the structure's order.", "The formation energy is relative to fcc Pd (ferromagnetic in r²SCAN, unlike the real metal; the moments lower that metal by about 10 meV per Pd atom), fcc Pt and tetragonal In.", "Our list of phases has no other structure of this formula, so none was compared."], "structure": {"cell": {"a": 8.953, "b": 4.023, "c": 8.433, "beta": 108.6}, "sites": [["Pd", "2a", 0, 0, 0], ["Pd", "4i", 0.3357, 0, 0.4475], ["Pt", "4i", 0.0024, 0, 0.6651], ["Pt", "4i", 0.3333, 0, 0.1106], ["In", "4i", 0.3338, 0, 0.776]], "relaxed_in": "r²SCAN", "before_relaxation": {"source": "a calculated one from the Alexandria database", "space_group": "C2/m", "cell": {"a": 9.053, "b": 4.059, "c": 8.497, "beta": 108.73}, "sites": [["Pd", "2a", 0, 0, 0], ["Pd", "4i", 0.3359, 0, 0.4469], ["Pt", "4i", 0.0022, 0, 0.6649], ["Pt", "4i", 0.3335, 0, 0.1109], ["In", "4i", 0.3336, 0, 0.7761]]}}, "values": {"formation_energy_eV_per_atom": -0.405, "energy_above_hull_meV_per_atom": 18, "cohesive_energy_eV_per_atom": 4.83, "band_gap_eV": 0.0, "states_at_fermi_level_per_eV_per_atom": 0.51, "unenhanced_sommerfeld_coefficient_mJ_per_K2_per_mol_of_atoms": 1.21, "density_g_per_cm3": 15.34, "volume_Å3_per_atom": 15.99, "magnetic_order": "none", "formation_energy_with_spin_orbit_eV_per_atom": -0.385, "band_gap_with_spin_orbit_eV": 0.0, "states_at_fermi_level_with_spin_orbit_per_eV_per_atom": 0.55, "dimensions_of_bonding": 3, "is_polar": false, "nearest_neighbours_Å": {"Pt–Pt": 2.77, "Pd–In": 2.78, "Pd–Pt": 2.81, "Pt–In": 2.81}, "neighbours": {"Pd1": "8 Pt at 2.83 Å and 4 In at 2.83 Å [cuboctahedron]", "Pd2": "3 In (1 at 2.78 and 2 at 2.84 Å), 3 Pd (1 at 2.79 and 2 at 2.84 Å) and 6 Pt (4 at 2.81, 1 at 2.83 and 1 at 2.87 Å) [cuboctahedron]", "Pt1": "3 Pt (1 at 2.77 and 2 at 2.83 Å), 6 Pd (4 at 2.81, 1 at 2.83 and 1 at 2.87 Å) and 3 In (1 at 2.81 and 2 at 2.85 Å) [cuboctahedron]", "Pt2": "4 In (2 at 2.82 and 2 at 2.85 Å), 4 Pt (2 at 2.82 and 2 at 2.83 Å) and 4 Pd at 2.83 Å [cuboctahedron]", "In": "5 Pd (1 at 2.78, 2 at 2.83 and 2 at 2.84 Å) and 7 Pt (1 at 2.81, 2 at 2.82 and 4 at 2.85 Å) [cuboctahedron]"}, "shortest_distances_of_other_pairs_Å": {"In–In": 3.99}, "lowest_mixture_of_other_formulas": [{"formula": "Pt3In", "space_group": "Pm-3m", "share_of_atoms": 0.37, "formation_energy_eV_per_atom": -0.433, "structure_is_from": "the Materials Project"}, {"formula": "Pd2Pt3In", "space_group": "Fddd", "share_of_atoms": 0.333, "formation_energy_eV_per_atom": -0.342, "structure_is_by_analogy": true}, {"formula": "Pd3In", "space_group": "I4/mmm", "share_of_atoms": 0.296, "formation_energy_eV_per_atom": -0.503, "structure_is_from": "the Materials Project"}], "energy_above_that_mixture_meV_per_atom": 18}, "notes_on_the_results": {"notes": ["The relaxed crystal is itself among the listed phases, one from Alexandria.", "No lower state came from starting with parallel spins."]}, "run_times": {"relaxation_and_ground_state": ["The learned potential PET-MAD, first guess at the structure, which DFT may not use (9 atoms): 13 s on 4 vCPUs (AMD EPYC).", "Our DFT code, r²SCAN single point, 2 runs (9 atoms): 13 s (240 k-points, light settings) and 14 s (72 k-points, spin-polarised) on 4 vCPUs (AMD EPYC).", "Our DFT code, r²SCAN single point, 3 runs (9 atoms): from 9 s (240 k-points, spin-polarised, light settings) to 13 s (675 k-points) on 16 vCPUs (AMD EPYC), summing to 32 s.", "Our DFT code, r²SCAN relaxation, 2 runs (9 atoms): 12 s (675 k-points, 4 steps) and 13 s (288 k-points, 6 steps) on 16 vCPUs (AMD EPYC).", "Our DFT code, r²SCAN single point with band energies (9 atoms, 320 k-points, bands at 432 k-points): 20 s on 16 vCPUs (AMD EPYC).", "Our DFT code, r²SCAN single point with density of states (9 atoms, 144 k-points, 1,152-point k-mesh for the density of states): 14 s on 16 vCPUs (AMD EPYC).", "Our DFT code, r²SCAN+SOC single point with density of states (9 atoms, 144 k-points, 1,152-point k-mesh for the density of states): 46 s on 16 vCPUs (AMD EPYC).", "Together these used 39 vCPU-minutes."]}}